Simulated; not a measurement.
{"formula": "KMgRhCl6", "space_group": "P312", "property": "band gap under pressure", "method": {"name": "r²SCAN+rVV10, from cells of slightly less and more volume with the shape and atoms relaxed, at 0 K", "program": "dft", "known_error": "In our tests of r²SCAN on nine mostly stiff crystals without moments, the gap's dE/d ln V was on average 1.0 eV from the measured one and its dE/dP 7 meV per GPa, though a soft crystal's error per GPa can be many times that."}, "notes": ["The remaining notes are on the crystal's structure and ground state.", "In our tests on compounds of Rh, Ir, Pd, Pt or Au with oxygen or a halogen, the gap in r²SCAN+rVV10 was typically 30 to 50% narrower than HSE06's, which may itself be too wide."], "caution": "Some of these results are doubtful; see the notes after them.", "values": {"gap_slope_with_pressure_meV_per_GPa": -12.3, "gap_slope_with_log_volume_eV": 0.27, "least_direct_gap_slope_with_log_volume_eV": -0.03, "hydrostatic_bulk_modulus_GPa": 21.6}, "structure": {"cell": {"a": 6.245, "c": 6.876}, "sites": [["K", "1a", 0, 0, 0], ["Mg", "1d", "1/3", "2/3", 0.5], ["Rh", "1f", "2/3", "1/3", 0.5], ["Cl", "6l", 0.3708, 0.0166, 0.3019]], "relaxed_in": "r²SCAN+rVV10", "starting_structure": "a calculated one from the Alexandria database"}, "ground_state": {"method": "r²SCAN+rVV10", "program": "dft", "energy_above_hull_meV_per_atom": 25, "band_gap_eV": 2.22, "magnetic_order": "none"}, "notes_on_the_results": {"notes": ["With 2% less and more volume (steps of 0.02 in ln V), and the shape and atoms relaxed, the pressure changes by +0.47 and −0.40 GPa, which is a bulk modulus of 21.6 GPa. Each 1% of volume changes a by 0.13% and c by 0.75%.", "The r²SCAN+rVV10 gap changes by −5 meV when squeezed and by +5 meV when stretched, so dE/d ln V is 0.27 eV and dE/dP is −12.3 meV per GPa.", "The least direct gap changes by +1 meV when squeezed and by 0 meV when stretched, so its dE/d ln V is −0.03 eV and its dE/dP is 1.4 meV per GPa.", "A slope of under 1 eV in the volume is within the method's error, so even its sign is unsure."]}, "run_times": {"this_property": ["r²SCAN+rVV10 relaxation in a fixed cell, 5 runs (9 atoms, 192 k-points): from 7 s (1 step) to 12 s (4 steps) on 16 vCPUs (Intel Xeon), summing to 49 s.", "r²SCAN+rVV10 single point with band energies, 3 runs (9 atoms, 4×4×4 k-mesh): from 13 s to 29 s (both of those: bands at 21 k-points) on 4 vCPUs (Intel Xeon), summing to 57 s.", "Together these used 17 vCPU-minutes."]}}